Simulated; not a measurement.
{"fragment": "Ir(CH2CHCH)(CO)3", "formula": "IrC6H4O3", "face": "IrSi(011)", "about": "Part of a network of reactions for the thermal atomic layer deposition of IrSi on itself. The slab was cut from the crystal at rev-vdW-DF2's lattice (a = 5.556, b = 3.295, c = 6.265 Å), and is 7.4 Å thick, with its lowest 50% of atoms held and Si outermost. In rev-vdW-DF2 it had the lowest surface energy, by only 1 to 3%, of 38 endings of 9 low-index faces that aren't polar, each in its smallest cell, at chemical potentials midway between those of the film's equilibria with its two neighbouring solids. In rev-vdW-DF2's tests of this slab with Cl, CO and an adatom, a finer k-mesh than the energies' moved an energy of adsorption by up to 0.03 eV (1.6%), and more held layers by 0.07 eV (4.1%), where the percentages are of those energies' mean size.", "method": "Plane-wave PAW DFT. rev-vdW-DF2 made the structures and vibrations, from starts that learned potentials proposed, and r²SCAN+rVV10, optB88-vdW and RPBE are single points on those structures. optB88-vdW is close kin to rev-vdW-DF2, so their agreement shows little, and RPBE has no dispersion, so it binds large fragments too weakly. A star marks what is adsorbed. Each fragment is alone in its cell on a clean face, where a film that grows is crowded and rough. Energies are electronic, with no zero-point energy unless they say so. The slab is Ir48Si48, with its lowest 48 atoms held, in a cell of 1.57 nm² by 25 Å, with a dipole correction. Its k-mesh is 2×2 shifted for structures and 2×2 shifted for energies, which are extrapolated from a Gaussian smearing of 0.2 eV. Each energy had a search for lower electronic states. rev-vdW-DF2's also tested for a magnet, and the other methods have spin only where it found one. Free molecules and solids were relaxed in rev-vdW-DF2 too, in cells and meshes of their own, and each method has one cutoff for them and the slab. Atoms count as bonded within 1.22 times the sum of their covalent radii plus 0.1 Å, and hollows of different stacking aren't told apart. Wavenumbers are with the slab held still, so by the reduced mass the stretch of a bond to one of its atoms is too low, by up to about half where that atom is much the lighter.", "search": "The learned potential PET-MAD relaxed 112 starts, which were made by docking it at random sites. It then tried 96 changes to the lowest. Another learned potential relaxed 144 more starts. DFT relaxed 4 of the proposed structures.", "known_errors": ["Against 9 binding energies of H, O and small molecules on Ru, Rh and Ir, derived from measurements, the mean absolute error was 0.33 eV (29% of the mean size) in rev-vdW-DF2, 0.49 (43%) in r²SCAN+rVV10, 0.33 (29%) in optB88-vdW and 0.29 (25%) in RPBE. In rev-vdW-DF2, all of them were too strong. RPBE's error is mostly that of NH₃ and two alkanes, which it binds too weakly or not at all. In rev-vdW-DF2, 7 differences between them of over 0.2 eV (0.61 on average) were 25% off, and 100% had the right sign. So rev-vdW-DF2 missed our pass mark (0.2 eV and 25%, with differences under 50% off and 85% right in sign). Trends between faces are barely tested. No measured case had a halogen, a precursor or a large ligand, or was on Mo or a compound.", "In all 26 whole reactions that were checked against tabulated enthalpies (of metal halides, carbonyls and RuO₄), all four methods put the way from the gaseous precursor to the film too far uphill, by a mean 1.6 to 1.9 eV a molecule (47% to 57% of the mean size). Their spread doesn't show this error, and how it's shared among the steps is unknown.", "A random 75 early fragments were searched again, about three times as hard and from another seed. In rev-vdW-DF2 that found a state over 0.1 eV lower (3% of a mean formation energy) in 6 of them, by at most 0.8 eV. The larger ones among them had had about 50 to 65 starts on PET-MAD, where later ones have 112."], "first_starts_that_became_something_else_on_PET-MAD": {"Ir(CH2CHCH)(CO)2* + CO*": 16, "Ir(CO)3* + CH2CHCH*": 2, "Ir(CH2CHCH)(OCCO)(CO)*": 1, "Ir(CHCHCH2CO)(CO)2*": 1}, "formation_energy_eV": {"reaction": "Ir(solid) + 6 CH4(g) + 3 H2O(g) → Ir(CH2CHCH)(CO)3* + 13 H2(g)", "rev-vdW-DF2": 7.44, "r²SCAN+rVV10": 8.29, "optB88-vdW": 7.27, "RPBE": 9.55, "range": "2.28 eV, 28% of their mean size (1.02 eV without RPBE)", "signs": "agree"}, "in_rev-vdW-DF2": {"bonded": "Ir to 3 Ir; C to 1 Si (×2); C to 1 Ir (×2)", "bonds_to_the_slab_Å": {"Ir1–Ir(s)": [2.8, 2.82, 2.9], "C2–Si(s)": [2.11], "C6–Si(s)": [2.0], "C9–Ir(s)": [2.07], "C13–Ir(s)": [1.97]}, "own_bonds_Å": {"Ir1–C2": 2.11, "C2–C4": 1.4, "C4–C6": 1.45, "Ir1–C9": 2.03, "C9–O10": 1.19, "Ir1–C11": 1.86, "C11–O12": 1.15, "Ir1–C13": 2.3, "C13–O14": 1.18}, "bader_charge_e": -1.04, "bader_charges_e": {"Ir1": 0.47, "C2": -0.5, "C4": 0.0, "C6": -0.53, "C9": 0.78, "O10": -1.11, "C11": 0.99, "O12": -1.09, "C13": 0.82, "O14": -1.11}, "work_function_eV": {"clean": 4.95, "with_it": 4.93}, "d_band_centre_of_the_bonded_atoms_when_clean_eV": -2.12, "largest_move_of_a_slab_atom_Å": 0.31, "poses_and_their_eV_above_it_on_the_structures_mesh": [["Ir to 3 Ir; C to 1 Si (×2); C to 1 Ir (×2)", 0.0], ["Ir to 2 Ir and 1 Si; C to 1 Ir and 1 Si (×3); O to 1 Si (×2)", 0.1], ["Ir to 2 Ir and 1 Si; C to 1 Si; C to 1 Ir and 1 Si (×2); O to 1 Si (×2)", 0.12]], "structure_Å": "Ir1 0.00 0.00 1.42; C2 1.68 -1.08 2.10; H3 2.44 -0.51 2.67; C4 1.63 -2.44 2.41; H5 2.54 -2.86 2.86; C6 0.55 -3.37 2.13; H7 0.76 -4.38 2.48; H8 -0.42 -3.02 2.49; C9 -1.66 -1.16 1.48; O10 -2.22 -1.87 2.26; C11 -0.39 0.59 3.14; O12 -0.63 0.92 4.22; C13 1.41 1.81 1.41; O14 1.64 2.55 2.29; Ir(s) 0.39 -1.36 -1.00; Ir(s) 1.87 1.24 -0.42; Ir(s) -2.19 -0.30 -0.33; Si(s) 2.57 -1.09 0.19; Si(s) 0.22 -3.54 0.17"}, "doubts": ["Some of these results are doubtful; see the notes after them."], "notes_on_the_results": {"doubts": ["In DFT 1 of its 4 starts didn't stay whole, and the lowest of those became Ir(CH2CHCH)(CO)2* + CO*, so this minimum may be a high and short-lived one, whose energy is no guide to how strongly the face binds it."]}, "run_times": ["a search for a fragment's poses with the learned potential PET-MAD (110 atoms): 864 s on 16 vCPUs (AMD EPYC).", "relaxations with a learned potential, and not DFT (110 atoms): 43 s on one shared H100.", "rev-vdW-DF2 relaxation of a slab, 5 runs (96 to 110 atoms): 55 to 527 s each on 16 vCPUs (AMD EPYC, Intel Xeon).", "rev-vdW-DF2 single point on a slab, with a search for lower electronic states, 3 runs (96 to 110 atoms): 29 to 433 s each on 16 vCPUs (AMD EPYC, Intel Xeon).", "r²SCAN+rVV10 single point on a slab, with a search for lower electronic states, 2 runs (96 to 110 atoms): 116 to 507 s each on 16 vCPUs (AMD EPYC, Intel Xeon).", "optB88-vdW single point on a slab, with a search for lower electronic states, 2 runs (96 to 110 atoms): 31 to 48 s each on 16 vCPUs (AMD EPYC).", "RPBE single point on a slab, with a search for lower electronic states, 2 runs (96 to 110 atoms): 21 to 31 s each on 16 vCPUs (AMD EPYC).", "rev-vdW-DF2 force constants of an adsorbate by finite differences in the DFT code, 3 runs (110 atoms): 546 to 1,964 s each on 16 vCPUs (AMD EPYC, Intel Xeon)."]}